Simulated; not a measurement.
{"material": "amorphous Si₇₂Al₁₅Zr₁₃ oxynitride with 54% N", "family": "silicate glasses and oxynitrides", "design": {"base": "Si", "second": "Zr", "second_percent": 13, "third": "Al", "third_percent": 15, "fourth": null, "fourth_percent": 0, "nitrogen": 54}, "nominal_atomic_percent": {"Al": 5.96, "N": 32.54, "O": 27.72, "Si": 28.62, "Zr": 5.17}, "method": "One cell of this glass, which learned potentials quenched from the melt and DFT then relaxed. One cell's values scatter about the glass's. Springs kept the hot anions from pairing. So fast a quench leaves more disorder than a real glass has, and the composition may really crystallise or unmix. VASP then calculated the cells in r²SCAN+rVV10 at one k-point, without spin. A cell counts as relaxed if no force is over 0.15 eV/Å. A learned potential proposes how the ions follow a strain or a field, and directions in which it slides are pinned. That can leave one cell's modulus a fifth too high. The moduli are Voigt's averages, an upper bound. Neighbours are counted within 1.32 times the cation's usual distance to its three nearest anions, and their means are over the cations. The mean bond length averages each kind of bond's median. The formation energy is from the elements' crystals and molecules, whose runs had their own cutoff and k-meshes, with no correction. The electrons' responses are plain r²SCAN's. The spectrum is of independent electrons on a finer mesh, with the empty bands raised by HSE06's shift. Tauc's line is fitted where α is 30,000 to 200,000 per cm, and no gap is given where it ends well below the cells' lowest transitions. The index is at 633 nm, from ε∞ in a finite field, with that spectrum's dispersion.", "check_against_measurements": {"summary": "Against measurements on dense films and bulk glasses of oxides and oxynitrides, this method's mean error, and its root-mean-square error in a change, were: density 1% low and 5% (45 cases); Young's modulus 18% low and 21% (29 cases); index 1% high and 3% (34 cases); dielectric constant κ 3% low and 37% (76 cases); Tauc gap 13% low and 23% (31 cases, and 1 with no value). Over amorphous materials of all sorts, they were 1% high and 2% for 50 bond lengths, and 1% high and 13% for 53 coordination numbers. No formation energy or thermal conductivity was compared.", "properties": {"density": {"bar": "met", "least_change_taken_as_resolved": "12%"}, "Young's modulus": {"bar": "missed, with an error in a change of 21% (23% among films), against a bar of 11% and 64% for predicting no change", "least_change_taken_as_resolved": "26%"}, "refractive index": {"bar": "missed, with an error in a change of 4.1% among films, against a bar of 3.5% and 19% for predicting no change", "least_change_taken_as_resolved": "7%"}, "dielectric constant κ": {"bar": "missed, with an error in a change of 37% (45% among films), against a bar of 15% and 90% for predicting no change", "least_change_taken_as_resolved": "57%"}, "Tauc gap": {"bar": "missed, with an error in a change of 23%, against a bar of 9% and 39% for predicting no change", "least_change_taken_as_resolved": "26%"}, "mean bond length": {"bar": "missed, with an error in a change of 2.7% among films, against a bar of 2% and 22% for predicting no change", "least_change_taken_as_resolved": "4%"}, "mean coordination number": {"bar": "missed, with an error in a change of 13% (15% among films), against a bar of 10% and 69% for predicting no change", "least_change_taken_as_resolved": "17%"}}}, "atoms_in_the_cell": {"Al": 6, "N": 32, "O": 27, "Si": 28, "Zr": 5}, "density_g_per_cm3": 3.295, "youngs_modulus_gpa": 190.182, "mean_coordination": 4.282, "mean_bond_length_angstrom": 1.793, "formation_energy_ev_per_atom": -1.994, "static_dielectric_constant": 9.872, "refractive_index": 1.938, "tauc_gap_ev": 4.043, "bulk_modulus_gpa": 140.57, "shear_modulus_gpa": 74.61, "electronic_dielectric_constant": 3.645, "hse06_gap_between_levels_at_gamma_ev": 3.937, "failures": [], "structure_from_the_learned_potential": {"cubic_cell_side_angstrom": 10.484, "positions_angstrom": {"Al": [[4.896, 10.176, 1.339], [10.399, 1.353, 1.424], [1.058, 3.681, 5.955], [6.545, 8.543, 3.441], [0.054, 1.786, 4.51], [9.164, 0.162, 9.813]], "N": [[3.665, 6.56, 0.996], [6.351, 8.828, 7.723], [1.112, 7.577, 0.679], [6.0, 1.448, 8.813], [5.432, 1.368, 1.026], [5.604, 4.602, 5.157], [6.98, 6.765, 3.774], [4.691, 2.196, 5.094], [6.759, 1.412, 3.344], [7.198, 3.111, 0.679], [5.331, 6.4, 8.92], [0.519, 3.672, 4.111], [1.461, 4.855, 1.598], [1.587, 4.058, 9.252], [4.168, 4.012, 7.531], [7.048, 3.147, 6.997], [8.764, 0.218, 1.108], [9.523, 5.046, 10.351], [0.189, 6.742, 8.641], [1.887, 1.029, 4.411], [9.548, 1.565, 3.087], [8.408, 4.719, 5.141], [6.77, 0.621, 6.271], [5.302, 3.836, 2.477], [8.682, 0.956, 8.203], [4.492, 3.502, 10.073], [2.819, 6.292, 8.542], [1.814, 9.299, 9.305], [8.726, 4.818, 2.498], [5.687, 9.437, 4.857], [9.916, 2.683, 6.313], [10.481, 8.735, 3.835]], "O": [[0.343, 0.994, 10.061], [2.859, 1.541, 9.0], [1.831, 7.891, 5.552], [5.948, 8.984, 1.941], [1.047, 0.004, 1.903], [8.71, 7.519, 1.893], [1.176, 5.18, 6.685], [10.417, 6.196, 4.275], [6.924, 6.429, 6.598], [8.129, 9.714, 3.572], [2.098, 7.062, 3.141], [0.826, 0.607, 7.586], [6.894, 5.952, 1.034], [3.051, 4.119, 3.871], [3.604, 10.446, 2.528], [3.67, 0.202, 6.442], [7.969, 6.936, 8.946], [1.956, 2.285, 2.122], [3.726, 8.626, 7.797], [4.519, 9.595, 10.14], [9.793, 0.301, 5.564], [9.029, 4.764, 7.804], [10.099, 3.047, 0.889], [9.693, 8.952, 9.902], [4.285, 6.59, 6.3], [2.297, 2.582, 6.429], [8.325, 8.731, 5.854]], "Si": [[3.214, 3.249, 8.959], [0.971, 7.433, 4.265], [8.636, 4.028, 0.959], [0.594, 8.133, 9.597], [4.202, 5.788, 7.747], [4.656, 3.799, 3.993], [8.589, 3.84, 6.562], [2.084, 6.502, 1.602], [8.221, 0.681, 2.681], [7.787, 6.274, 2.328], [6.864, 9.385, 6.233], [9.901, 1.13, 7.047], [6.955, 5.717, 5.122], [1.782, 3.756, 2.892], [9.307, 9.417, 4.752], [6.176, 2.464, 2.065], [7.19, 1.564, 7.647], [9.2, 5.917, 8.932], [9.644, 4.804, 3.948], [5.923, 0.835, 4.764], [2.231, 0.716, 2.779], [6.621, 7.139, 8.075], [1.541, 0.467, 9.05], [5.416, 3.5, 6.445], [0.588, 4.272, 0.183], [5.783, 2.355, 10.212], [1.382, 5.576, 8.213], [3.044, 1.449, 5.584]], "Zr": [[3.683, 8.416, 5.898], [10.08, 8.843, 1.694], [4.827, 10.272, 8.279], [5.121, 5.221, 0.608], [3.417, 7.825, 9.793]]}}, "structure_relaxed_by_dft": {"cubic_cell_side_angstrom": 10.481, "positions_angstrom": {"Al": [[4.903, 10.18, 1.348], [10.414, 1.351, 1.421], [1.062, 3.683, 5.949], [6.549, 8.545, 3.455], [0.061, 1.776, 4.518], [9.157, 0.163, 9.811]], "N": [[3.673, 6.572, 1.01], [6.352, 8.834, 7.738], [1.138, 7.58, 0.652], [5.976, 1.45, 8.792], [5.426, 1.373, 1.018], [5.602, 4.606, 5.153], [6.979, 6.764, 3.767], [4.688, 2.193, 5.088], [6.762, 1.41, 3.338], [7.201, 3.098, 0.672], [5.349, 6.378, 8.916], [0.514, 3.674, 4.108], [1.462, 4.851, 1.591], [1.581, 4.048, 9.242], [4.158, 4.009, 7.523], [7.041, 3.149, 6.989], [8.776, 0.194, 1.113], [9.519, 5.039, 10.345], [0.185, 6.738, 8.629], [1.887, 1.027, 4.411], [9.565, 1.529, 3.093], [8.4, 4.718, 5.139], [6.789, 0.628, 6.258], [5.312, 3.846, 2.475], [8.673, 0.963, 8.209], [4.483, 3.506, 10.063], [2.824, 6.284, 8.554], [1.799, 9.298, 9.284], [8.723, 4.811, 2.497], [5.683, 9.437, 4.867], [9.911, 2.684, 6.307], [0.011, 8.747, 3.841]], "O": [[0.346, 0.994, 10.061], [2.865, 1.527, 9.004], [1.831, 7.874, 5.564], [5.969, 9.0, 1.952], [1.068, 10.471, 1.89], [8.727, 7.507, 1.894], [1.187, 5.183, 6.675], [10.403, 6.199, 4.28], [6.918, 6.444, 6.592], [8.127, 9.702, 3.58], [2.076, 7.064, 3.133], [0.824, 0.614, 7.58], [6.904, 5.942, 1.02], [3.052, 4.116, 3.86], [3.618, 10.456, 2.541], [3.661, 0.201, 6.459], [7.975, 6.943, 8.939], [1.941, 2.28, 2.12], [3.743, 8.606, 7.816], [4.502, 9.59, 10.165], [9.787, 0.302, 5.571], [9.021, 4.754, 7.808], [10.099, 3.045, 0.899], [9.691, 8.956, 9.888], [4.281, 6.582, 6.297], [2.291, 2.581, 6.431], [8.323, 8.727, 5.864]], "Si": [[3.211, 3.247, 8.946], [0.966, 7.432, 4.274], [8.63, 4.028, 0.957], [0.581, 8.131, 9.577], [4.203, 5.787, 7.752], [4.66, 3.808, 3.984], [8.582, 3.838, 6.56], [2.086, 6.499, 1.598], [8.22, 0.673, 2.681], [7.785, 6.267, 2.323], [6.859, 9.388, 6.246], [9.893, 1.137, 7.054], [6.95, 5.719, 5.12], [1.772, 3.759, 2.891], [9.308, 9.409, 4.763], [6.172, 2.468, 2.063], [7.18, 1.569, 7.642], [9.197, 5.914, 8.928], [9.637, 4.803, 3.948], [5.927, 0.837, 4.764], [2.236, 0.718, 2.781], [6.621, 7.149, 8.075], [1.538, 0.465, 9.04], [5.411, 3.507, 6.443], [0.586, 4.269, 0.177], [5.773, 2.357, 10.196], [1.388, 5.577, 8.206], [3.042, 1.446, 5.588]], "Zr": [[3.687, 8.406, 5.903], [10.083, 8.85, 1.702], [4.803, 10.264, 8.301], [5.117, 5.247, 0.564], [3.367, 7.846, 9.816]]}}, "run_times": ["melt and quench on the learned potential PET-MAD-S 1.6 (with VASP's single points, to correct its pressure), 6 runs (96 to 98 atoms): 6,104 to 6,885 s each on 4 vCPUs (AMD EPYC).", "r²SCAN+rVV10 relaxation in VASP, 6 runs (96 to 98 atoms): 365 to 598 s each on 16 vCPUs (AMD EPYC, Intel Xeon).", "r²SCAN response to a field in VASP, 4 runs (98 atoms): 680 to 1,294 s each on 16 vCPUs (AMD EPYC, Intel Xeon).", "r²SCAN+rVV10 force constants in VASP, 4 runs (98 atoms): 328 to 617 s each on 16 vCPUs (AMD EPYC, Intel Xeon).", "r²SCAN+rVV10 elastic constants in VASP, 6 runs (96 to 98 atoms): 559 to 856 s each on 16 vCPUs (AMD EPYC).", "HSE06 levels in VASP, 4 runs (98 atoms): 106 to 182 s each on 16 vCPUs (AMD EPYC).", "r²SCAN optical spectrum in VASP, 4 runs (98 atoms): 674 to 877 s each on 16 vCPUs (AMD EPYC)."]}